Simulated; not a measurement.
{"formula": "C13H14BrNO4", "space_group": "C2", "property": "band gap", "method": {"name": "HSE06, without phonons or spin–orbit coupling, but for the values that name the coupling", "program": "dft", "known_error": ""}, "notes": ["Coordinates of k are in the reciprocal axes of the conventional cell."], "caution": "The crystal's structure or ground state is in some doubt; see the notes after the results.", "structure": {"cell": {"a": 15.966, "b": 5.085, "c": 16.101, "beta": 91.88}, "sites": [["C", "4c", 0.0609, 0, 0.2258], ["C", "4c", 0.1114, 0.6646, 0.8984], ["C", "4c", 0.117, 0.8848, 0.4594], ["C", "4c", 0.133, 0.1435, 0.2658], ["C", "4c", 0.1379, 0.6928, 0.8175], ["C", "4c", 0.1414, 0.4537, 0.9451], ["C", "4c", 0.1631, 0.3579, 0.6379], ["C", "4c", 0.1718, 0.0651, 0.413], ["C", "4c", 0.193, 0.5136, 0.7829], ["C", "4c", 0.1914, 0.982, 0.3238], ["C", "4c", 0.1971, 0.2741, 0.9129], ["C", "4c", 0.2163, 0.5412, 0.693], ["C", "4c", 0.2223, 0.3041, 0.8317], ["H", "4c", 0.0162, 0.1376, 0.1973], ["H", "4c", 0.031, 0.8733, 0.2707], ["H", "4c", 0.0617, 0.8315, 0.4214], ["H", "4c", 0.0687, 0.8054, 0.9246], ["H", "4c", 0.0853, 0.8691, 0.1782], ["H", "4c", 0.0988, 0.9696, 0.5181], ["H", "4c", 0.1153, 0.8582, 0.7807], ["H", "4c", 0.1518, 0.7014, 0.4702], ["H", "4c", 0.1637, 0.155, 0.6596], ["H", "4c", 0.1815, 0.3591, 0.5728], ["H", "4c", 0.1766, 0.7735, 0.316], ["H", "4c", 0.2047, 0.7427, 0.6726], ["H", "4c", 0.2202, 0.1113, 0.9504], ["H", "4c", 0.2352, 0.6598, 0.1931], ["O", "4c", 0.0206, 0.2654, 0.62], ["O", "4c", 0.0562, 0.6714, 0.6402], ["O", "4c", 0.1469, 0.375, 0.2542], ["O", "4c", 0.2018, 0.267, 0.4416], ["N", "4c", 0.0726, 0.4378, 0.6332], ["Br", "4c", 0.1084, 0.4096, 0.0566]], "relaxed_in": "r²SCAN+rVV10", "starting_structure": "a measured one from the Crystallography Open Database"}, "values": {"band_gap_eV": 3.77, "gap_type": "indirect, but nearly direct", "valence_top_at": "zone-boundary point k = (1, 0, −0.5)", "conduction_bottom_at": "zone-boundary point k = (0, 0, 0.5)", "least_direct_gap_eV": 3.8, "least_direct_gap_at": "zone-boundary point k = (0, 0, 0.5)", "band_gap_with_spin_orbit_eV": 3.77}, "ground_state": {"method": "r²SCAN+rVV10", "program": "dft", "energy_above_hull_meV_per_atom": 332, "band_gap_eV": 2.79, "magnetic_order": "none"}, "notes_on_the_results": {"notes": ["Spin–orbit coupling doesn't change the gap in r²SCAN on this structure, and so is taken not to change HSE06's.", "The remaining notes are on the crystal's structure and ground state.", "The crystal's relaxation moved far from the starting structure.", "Its volume ends 8% smaller than in the measured structure from which it began. The calculation leaves out thermal and zero-point expansion."]}, "run_times": {"this_property": ["HSE06 single point with band energies (66 atoms, 15 k-points, bands at 5 k-points): 83 s on 32 vCPUs (Intel Xeon).", "r²SCAN single point, 2 runs (66 atoms): 8 s (15 k-points) and 19 s (80 k-points) on 16 vCPUs (AMD EPYC).", "r²SCAN single point with band energies, 2 runs (66 atoms, 15 k-points): 13 s (bands at 10 k-points) and 19 s (bands at 38 k-points) on 16 vCPUs (AMD EPYC).", "r²SCAN+SOC single point with band energies (66 atoms, 15 k-points, with a search for the band edges over many further k-points): 6.1 min on 16 vCPUs (Intel Xeon).", "Together these used 2.6 vCPU-hours.", "Of these, the runs added for a study of the band edges with spin–orbit coupling (methods run: r²SCAN, r²SCAN+SOC) used 1.9 vCPU-hours.", "A calculation may also rest on runs that weren't added for it."]}}